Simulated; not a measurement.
{"formula": "Sr2NBr", "space_group": "R-3m", "property": "effective masses", "method": {"name": "r²SCAN without spin–orbit coupling or phonons, as the bare bands' conductivity masses, averaged over each edge's carriers at 300 K", "program": "The DFT code and BoltzTraP2 26.3.1", "known_error": "We have no test on bands as narrow as its holes', whose masses depend strongly on the functional, and whose real carriers often hop as small polarons, while in our tests the electrons' masses of 12 semiconductors were 8% off HSE06's."}, "notes": ["A carrier's mass is the harmonic mean over directions.", "The distance to the next band is the least at one k-point, among the states within 0.1 eV of the edge.", "Coordinates of k are in the reciprocal axes of the conventional cell.", "The remaining notes are on the crystal's structure and ground state.", "The gap in r²SCAN is typically 20 to 30% too narrow, by our tests."], "caution": "Some of these results are doubtful; see the notes after them.", "structure": {"cell": {"a": 3.932, "c": 21.985}, "sites": [["Sr", "6c", 0, 0, 0.2728], ["N", "3a", 0, 0, 0], ["Br", "3b", 0, 0, 0.5]], "relaxed_in": "r²SCAN", "starting_structure": "a measured one from the Crystallography Open Database"}, "values": {"electron_mass_mₑ": 0.55, "electron_masses_by_direction_mₑ": {"in the ab plane": 0.54, "along c": 0.58}, "electron_density_of_states_mass_mₑ": 1.3, "effective_density_of_conduction_states_at_300_K_per_cm3": 3.7e+19, "conduction_bottom_at": "zone-boundary point k = (0, 0.5, 1)", "distance_to_the_next_conduction_band_eV": 1.67, "hole_mass_mₑ": 13, "hole_masses_by_direction_mₑ": {"in the ab plane": 9.8, "along c": 45}, "hole_density_of_states_mass_mₑ": 28, "effective_density_of_valence_states_at_300_K_per_cm3": 3.8e+21, "valence_top_at": "zone-boundary point k = (0, 0.5, 1)", "distance_to_the_next_valence_band_eV": 0.0}, "ground_state": {"method": "r²SCAN", "program": "dft", "energy_above_hull_meV_per_atom": 0, "magnetic_order": "none"}, "notes_on_the_results": {"notes": ["HSE06 puts the conduction bottom at Γ, so the electrons' masses may differ from these."]}, "run_times": {"this_property": ["r²SCAN single point with band energies, 6 runs (4 atoms, 108 k-points): from 3 s (bands at 66 k-points) to 12 s (bands at 320 k-points) on 4 vCPUs (AMD EPYC), summing to 37 s.", "BoltzTraP2, band interpolation and Boltzmann transport (4 atoms, 4 bands, 631 irreducible k-points): 38 s on 4 vCPUs (AMD EPYC).", "Together these used 5.0 vCPU-minutes."]}}